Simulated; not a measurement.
{"material": "amorphous SiO₂/largely crystalline HfO₂ with an oxide layer of 75% Li and 25% Mo", "family": "dipole layers between amorphous silica and largely crystalline hafnia", "design": {"dopant": "Mo", "codopant": "Li", "share": 75}, "added_cations_1e14_per_cm2": {"Li": 5.44, "Mo": 1.81}, "method": "Learned potentials made this structure. NEP89 quenched the two films, and PET-MAD relaxed them, and then, with every mass set to 25 u, melted the middle of the stack at 5000 K, held it at 3200 K for 4.5 ps, cooled it to 1400 K in 9 ps and then to 100 K, and relaxed it. r²SCAN at 500 eV (PAW, Γ point, dipole correction) then relaxed it for up to 12 steps, towards 0.12 eV/Å. Atoms tagged 0 stayed where the potentials put them, and those tagged 2 moved as one body. The undoped stacks' and crystalline oxides' values were calculated beforehand in the DFT code, with the same PAW files. A threshold shift is the vacuum step of a blank, which is the same stack with a layer of HfO₂, less this stack's.", "check_against_measurements": "This method missed its check: for six elements, differences between mean shifts were 0.32 V off, where 0.25 was allowed and predicting no change gives 0.44. That supports a large change's direction, and not its size. The other quantities are unchecked. No measured shift was compared for Li. No measured shift was compared for Mo.", "limits": "There is no silicon channel, gate metal or fixed charge, and the layer was put at the interface by hand. The potentials have no explicit long-range electrostatics. PET-MAD's energies favour large dipoles more than r²SCAN's do, so it probably exaggerates differences between layers. The slab's free faces can set its gap. The melt's height is fixed by an assumed volume for each oxide, which the added thickness mostly repeats.", "note": "This is one small glass. Its step scatters from glass to glass by 0.6 to 1.2 V, depending on the layer, so only the mean of many is a prediction. A state's shares are as the DFT code divides it among the atoms, and another division would give other shares.", "zero_of_the_shifts": "The blank only adds HfO₂ to HfO₂, which should shift nothing, yet its vacuum step lies 0.26 ± 0.05 V from that of the stack with no layer, for an unknown cause. So the zero of these shifts is unsure by about that much, and those from the blank were mostly more negative than the measured ones.", "threshold_shift_of_all_cells_V": {"mean": -0.818, "standard_error": 0.082, "cells": 128, "mean_from_the_stack_with_no_layer": -0.553}, "r2SCAN": {"vacuum_step_hafnia_less_silica_eV": -0.615, "slab_gap_eV": 2.409, "highest_filled_state_shares": {"Si": 0.0, "O": 0.94, "Hf": 0.04, "Li": 0.0, "Mo": 0.01}, "lowest_empty_state_shares": {"Si": 0.01, "O": 0.39, "Hf": 0.02, "Li": 0.01, "Mo": 0.57}, "threshold_shift_V": -1.298, "largest_force_left_eV_per_angstrom": 0.483, "dopants": {"Li": {"effective_coordination_number": 3.32, "oxygen_bond_angstrom": 1.984, "share_of_its_oxygens_on_Si": 0.61, "share_of_its_oxygens_on_Hf": 0.44}, "Mo": {"effective_coordination_number": 4.37, "oxygen_bond_angstrom": 1.814, "share_of_its_oxygens_on_Si": 0.3, "share_of_its_oxygens_on_Hf": 0.7}}, "Si_O_Si_bridges": 44, "oxygens_on_one_Si": 8, "O_O_bonds": 0}, "structure_from_the_learned_potentials": {"cell_angstrom": [10.5, 10.5, 28.0], "elements": "Si Si O O O O Si Si O Si Si Si O O Si O O O O O Si Si Si O Si Si O O Si Si O Si O O O O O Si Si O O O O O O O O O O O Si O Si O O O Si O O O Si O O O O O O O O Si Si O O O O O O O O Hf Hf O Hf Hf O O Hf O O Hf Hf O O O Hf O O O O O O O Hf O O Hf Hf Hf Hf O O Hf Hf O O O Hf Hf O O O O O O Hf O O Hf Hf O O O O Hf O O Hf O O O Hf O Hf O O Li O Li Li Mo O Mo Li O O O O Li O Li O", "tags": "01010001011101111101010101100000111011110001101110110101101000011001101012222211222222211221121212121111111222211221222111212212121221111122111111111111111111111", "positions_angstrom": [[0.085, 1.847, 6.137], [0.966, 8.006, 9.096], [5.733, 1.923, 8.799], [1.148, 2.646, 11.407], [9.48, 2.924, 5.506], [9.494, 8.159, 6.077], [8.336, 3.964, 6.132], [10.013, 9.349, 11.129], [6.788, 7.422, 5.847], [0.918, 1.124, 11.932], [6.882, 1.923, 9.915], [3.693, 7.771, 13.649], [6.843, 3.628, 5.558], [3.399, 6.091, 11.015], [4.502, 7.313, 10.997], [2.009, 1.797, 14.904], [5.856, 6.453, 11.176], [9.472, 9.131, 12.661], [8.656, 5.58, 6.028], [9.598, 2.494, 15.467], [0.212, 9.227, 6.428], [0.122, 3.859, 11.164], [4.4, 2.756, 8.404], [9.335, 3.669, 12.128], [8.275, 7.118, 6.509], [8.871, 7.274, 9.529], [0.887, 8.562, 10.636], [4.267, 8.167, 5.065], [3.259, 9.254, 5.816], [3.869, 7.798, 8.184], [1.657, 8.867, 5.704], [5.261, 3.991, 5.819], [7.227, 2.366, 13.122], [8.355, 6.355, 10.767], [2.304, 6.947, 13.22], [4.216, 2.88, 5.194], [4.222, 8.374, 12.172], [6.341, 1.052, 12.637], [7.258, 6.43, 11.976], [3.794, 3.196, 9.803], [1.594, 2.156, 5.588], [10.28, 0.24, 5.941], [2.362, 7.375, 8.612], [4.663, 8.016, 9.562], [2.36, 0.534, 12.09], [8.092, 7.309, 8.129], [8.353, 1.645, 9.297], [10.373, 0.397, 10.906], [6.977, 3.372, 10.738], [3.715, 9.208, 7.386], [7.733, 3.587, 12.201], [8.855, 8.794, 10.127], [5.203, 6.975, 5.744], [7.256, 5.026, 12.789], [8.313, 3.641, 7.713], [7.068, 10.302, 13.407], [8.109, 9.039, 13.568], [0.012, 2.103, 7.738], [10.366, 6.81, 9.096], [4.516, 6.73, 7.184], [3.172, 1.799, 5.865], [5.078, 5.465, 5.119], [3.427, 1.845, 7.476], [0.988, 5.171, 11.619], [10.039, 3.767, 9.66], [3.462, 0.288, 5.308], [4.916, 3.97, 7.431], [4.813, 1.26, 12.955], [6.596, 0.802, 11.041], [9.313, 2.744, 8.606], [2.404, 5.629, 12.262], [0.502, 9.185, 8.046], [0.011, 1.152, 13.298], [4.313, 4.284, 21.122], [1.836, 2.528, 22.88], [4.645, 6.033, 22.933], [9.895, 2.526, 22.934], [1.837, 6.031, 22.88], [4.777, 6.509, 13.877], [9.533, 5.964, 17.759], [3.202, 9.53, 21.406], [7.085, 9.532, 22.878], [5.79, 7.779, 22.508], [0.539, 4.276, 22.509], [4.313, 0.781, 21.123], [1.785, 7.781, 20.921], [0.538, 7.777, 22.508], [2.9, 7.867, 17.376], [0.598, 1.435, 17.115], [0.541, 0.776, 22.509], [8.453, 9.529, 21.406], [8.185, 6.032, 19.329], [5.668, 5.913, 18.842], [9.565, 0.778, 21.122], [4.124, 2.369, 17.312], [7.036, 7.777, 20.921], [2.888, 9.554, 19.265], [1.836, 9.529, 22.88], [0.034, 10.046, 15.584], [7.087, 6.032, 22.881], [8.192, 4.333, 17.35], [0.348, 9.64, 18.596], [6.895, 4.281, 18.86], [5.713, 2.674, 18.486], [3.031, 0.69, 17.299], [1.461, 7.87, 18.787], [1.636, 4.257, 18.842], [3.202, 6.033, 21.407], [5.788, 0.779, 22.509], [4.644, 9.53, 22.933], [7.083, 2.529, 22.878], [4.205, 9.514, 17.569], [9.362, 9.254, 17.104], [9.896, 6.027, 22.931], [1.785, 4.28, 20.923], [5.434, 7.862, 17.173], [8.452, 2.527, 21.408], [8.453, 6.028, 21.406], [4.642, 2.533, 22.935], [8.139, 9.446, 19.097], [2.968, 2.428, 19.209], [8.095, 7.535, 17.279], [9.563, 4.275, 21.123], [8.144, 2.485, 19.245], [3.203, 2.532, 21.406], [7.035, 0.779, 20.922], [0.383, 2.599, 19.207], [5.788, 4.281, 22.51], [9.533, 2.64, 17.603], [7.033, 4.281, 20.924], [8.182, 8.975, 15.182], [1.785, 0.782, 20.922], [9.564, 7.778, 21.119], [6.777, 7.791, 18.808], [0.11, 7.583, 17.162], [2.926, 6.1, 19.273], [6.897, 0.713, 18.678], [3.3, 4.233, 17.586], [4.314, 7.782, 21.12], [9.895, 9.527, 22.933], [1.567, 0.836, 18.795], [0.432, 6.053, 19.186], [4.079, 6.205, 17.578], [5.607, 9.56, 19.05], [4.32, 3.156, 15.299], [7.089, 0.356, 15.613], [0.251, 4.355, 17.314], [6.812, 7.558, 15.777], [3.448, 1.791, 11.115], [4.189, 4.955, 14.847], [3.222, 4.452, 13.106], [0.367, 1.268, 15.111], [3.465, 2.298, 13.761], [2.888, 5.716, 15.66], [5.573, 0.595, 16.998], [3.71, 8.939, 14.69], [5.43, 5.348, 16.095], [3.612, 10.311, 13.232], [8.344, 0.724, 17.234], [4.676, 4.542, 10.656], [7.405, 7.655, 13.014]]}, "structure_after_r2SCAN": {"cell_angstrom": [10.5, 10.5, 28.0], "elements": "Si Si O O O O Si Si O Si Si Si O O Si O O O O O Si Si Si O Si Si O O Si Si O Si O O O O O Si Si O O O O O O O O O O O Si O Si O O O Si O O O Si O O O O O O O O Si Si O O O O O O O O Hf Hf O Hf Hf O O Hf O O Hf Hf O O O Hf O O O O O O O Hf O O Hf Hf Hf Hf O O Hf Hf O O O Hf Hf O O O O O O Hf O O Hf Hf O O O O Hf O O Hf O O O Hf O Hf O O Li O Li Li Mo O Mo Li O O O O Li O Li O", "tags": "01010001011101111101010101100000111011110001101110110101101000011001101012222211222222211221121212121111111222211221222111212212121221111122111111111111111111111", "positions_angstrom": [[0.085, 1.847, 6.137], [0.957, 7.973, 9.07], [5.733, 1.923, 8.799], [1.101, 2.505, 11.36], [9.48, 2.924, 5.506], [9.494, 8.159, 6.077], [8.336, 3.964, 6.132], [10.022, 9.173, 11.176], [6.788, 7.422, 5.847], [0.868, 0.986, 11.933], [6.894, 1.852, 9.896], [3.734, 7.416, 13.77], [6.843, 3.628, 5.558], [3.244, 6.08, 10.882], [4.45, 7.165, 10.967], [1.858, 1.226, 15.236], [5.726, 6.169, 11.066], [9.538, 8.835, 12.694], [8.656, 5.58, 6.028], [9.196, 1.737, 15.399], [0.212, 9.227, 6.428], [0.068, 3.738, 11.189], [4.4, 2.756, 8.404], [9.308, 3.474, 12.159], [8.275, 7.118, 6.509], [8.875, 7.157, 9.501], [0.913, 8.461, 10.633], [4.267, 8.167, 5.065], [3.259, 9.254, 5.816], [3.869, 7.798, 8.184], [1.657, 8.867, 5.704], [5.261, 3.991, 5.819], [7.109, 2.264, 13.115], [8.273, 6.131, 10.598], [2.318, 6.713, 13.246], [4.216, 2.88, 5.194], [4.258, 8.105, 12.28], [6.426, 0.832, 12.614], [7.182, 6.236, 11.8], [3.752, 3.249, 9.763], [1.594, 2.156, 5.588], [10.28, 0.24, 5.941], [2.362, 7.375, 8.612], [4.632, 8.016, 9.607], [2.355, 0.483, 12.094], [8.092, 7.309, 8.129], [8.362, 1.613, 9.253], [10.328, 0.232, 10.935], [6.986, 3.279, 10.736], [3.715, 9.208, 7.386], [7.698, 3.452, 12.21], [8.86, 8.627, 10.185], [5.203, 6.975, 5.744], [7.26, 4.924, 12.748], [8.313, 3.641, 7.713], [7.291, 10.168, 13.378], [8.093, 8.739, 13.477], [0.012, 2.103, 7.738], [10.379, 6.752, 9.052], [4.516, 6.73, 7.184], [3.172, 1.799, 5.865], [5.078, 5.465, 5.119], [3.427, 1.845, 7.476], [0.924, 5.04, 11.649], [10.014, 3.736, 9.685], [3.462, 0.288, 5.308], [4.916, 3.97, 7.431], [4.895, 0.743, 12.957], [6.676, 0.691, 10.998], [9.313, 2.744, 8.606], [2.386, 5.502, 12.165], [0.502, 9.185, 8.046], [0.038, 0.979, 13.304], [3.731, 3.53, 20.95], [1.254, 1.775, 22.707], [4.063, 5.28, 22.761], [9.313, 1.773, 22.762], [1.254, 5.277, 22.708], [4.768, 6.189, 14.005], [8.989, 5.238, 17.607], [2.62, 8.777, 21.234], [6.503, 8.778, 22.706], [5.208, 7.026, 22.336], [-0.043, 3.522, 22.337], [3.731, 0.028, 20.95], [1.203, 7.028, 20.749], [-0.044, 7.024, 22.336], [2.37, 7.084, 17.149], [0.183, 0.821, 17.084], [-0.041, 0.023, 22.337], [7.871, 8.776, 21.234], [7.61, 5.302, 19.147], [5.086, 5.142, 18.694], [8.983, 0.024, 20.949], [3.468, 1.621, 17.022], [6.453, 7.023, 20.749], [2.294, 8.746, 19.127], [1.254, 8.775, 22.707], [-0.251, 9.492, 15.46], [6.505, 5.279, 22.709], [7.662, 3.568, 17.222], [-0.189, 8.917, 18.397], [6.306, 3.517, 18.678], [5.108, 1.962, 18.189], [2.55, -0.138, 17.242], [0.955, 7.133, 18.6], [1.057, 3.493, 18.673], [2.62, 5.279, 21.235], [5.206, 0.026, 22.337], [4.062, 8.776, 22.761], [6.501, 1.775, 22.706], [3.753, 8.737, 17.083], [8.839, 8.524, 16.973], [9.314, 5.274, 22.759], [1.203, 3.526, 20.751], [4.913, 7.002, 16.983], [7.87, 1.773, 21.235], [7.871, 5.274, 21.234], [4.06, 1.78, 22.762], [7.599, 8.7, 18.904], [2.39, 1.719, 19.011], [7.562, 6.815, 17.079], [8.981, 3.522, 20.95], [7.523, 1.728, 19.09], [2.62, 1.778, 21.234], [6.453, 0.026, 20.75], [-0.233, 1.899, 19.138], [5.206, 3.528, 22.338], [8.984, 1.906, 17.527], [6.451, 3.528, 20.751], [7.972, 8.38, 15.032], [1.203, 0.028, 20.75], [8.982, 7.025, 20.947], [6.23, 7.041, 18.61], [-0.42, 6.854, 16.995], [2.365, 5.345, 19.077], [6.311, -0.016, 18.456], [2.684, 3.494, 17.319], [3.732, 7.028, 20.948], [9.313, 8.774, 22.761], [1.097, 0.02, 18.694], [-0.13, 5.323, 19.029], [3.526, 5.42, 17.407], [5.073, 8.825, 18.71], [4.004, 2.533, 15.008], [6.656, -0.171, 15.476], [-0.301, 3.622, 17.156], [6.14, 6.547, 15.535], [2.991, 2.282, 11.198], [4.067, 4.294, 14.623], [3.343, 4.26, 12.714], [0.134, 0.693, 15.154], [3.289, 1.01, 13.874], [2.67, 4.977, 15.343], [5.076, -0.102, 16.687], [3.656, 8.498, 14.925], [5.205, 4.623, 15.951], [3.844, 9.936, 12.038], [7.847, 0.016, 17.089], [4.616, 4.478, 10.816], [7.271, 7.593, 12.63]]}, "run_times": ["melt and quench of 2 cells with the learned potential PET-MAD, 64 runs (161 atoms): 2,026 to 5,312 s each on 4 vCPUs (AMD EPYC, Intel Xeon).", "r²SCAN relaxation, 128 runs (161 atoms): 101 to 1,311 s each on 16 vCPUs (AMD EPYC, Intel Xeon).", "HSE06 single point, 4 runs (161 atoms): 416 to 1,036 s each on 16 vCPUs (AMD EPYC, Intel Xeon)."]}